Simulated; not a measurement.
{"formula": "InP", "space_group": "F-43m", "property": "point defect", "of": {"defect": "La on In's site"}, "method": {"name": "HSE06 supercell at one k-point, with the atoms relaxed from where r²SCAN+rVV10 left them after a search in PBEsol, and corrected for its size", "program": "VASP 6.6.1, with our DFT code for the band gap and the permittivities, and pydefect 0.10.1 for the correction", "known_error": "This sort of defect wasn't checked systematically, but donors' levels deeper than 0.1 eV were 0.3 eV from measured ones on average, and anion vacancies' 0.5 eV; those tests had no relaxation in the hybrid. This method failed a later check on impurities of many sorts, though it would have passed without the cases in Ge. It missed 11 of 52 measured levels, and we allowed at most a fifth. With each missed one put at a band edge, it was off by 17% of the gap on average, and a guess of mid-gap by 24%. That leaves out 54 more, which it hadn't settled or hadn't been run for. Of the 33 in hosts other than Ge it missed 2, and was off by 9%, against that guess's 24%."}, "notes": ["Charges from +2 to −4 were calculated, in a supercell of 54 atoms whose images lie 12.5 Å apart. There, at one mean-value k-point, away from Γ, VASP relaxed 27 defect structures with PBEsol, and then, with r²SCAN+rVV10, the best at each charge that the defect held. A relaxation stops, often at its first step in the second functional, once it is predicted to gain under 4 meV more in the first or 8 meV in the second, and that gain is counted. One that runs out of steps may have up to 50 meV left. The size correction (after Kumagai and Oba) uses a static permittivity of 12.5.", "Where La has a partly filled d or f shell, its levels are less sure, since its starting structures and spins come from semilocal functionals, and a hybrid too can misplace such a shell.", "An electron that might trap itself beside it wasn't sought. Only the nearest neighbours are listed, so longer bonds may be left out."], "caution": "The crystal's structure or ground state is in some doubt; see the notes after the results.", "structure": {"cell": {"a": 5.886}, "sites": [["In", "4a", 0, 0, 0], ["P", "4c", 0.25, 0.25, 0.25]], "relaxed_in": "r²SCAN+rVV10", "starting_structure": "a measured one from the Crystallography Open Database"}, "values": {}, "ground_state": {"method": "r²SCAN+rVV10", "program": "our DFT code", "energy_above_hull_meV_per_atom": 0, "magnetic_order": "none"}, "notes_on_the_results": {"notes": ["The defect's levels aren't settled, since the search for a trapped hole found only one that has at most a quarter of its orbital on any one atom, and whose depth this method can't give. What follows is what came out all the same, and none of it is settled.", "VASP then relaxed the perfect cell and seven of the defect's structures in HSE06, on the same lattice but without dispersion forces. The perfect cell's atoms hardly moved. The valence-band top is the perfect cell's highest level, moved by r²SCAN's step from its k-point to the true top, and the gap of 1.4 eV is HSE06's by our DFT code.", "As the Fermi level rises through the gap, the defect's charge goes from +1 to 0. (+1/0) lies 0.00 eV above the valence-band top and 1.41 eV below the conduction-band bottom.", "Counting from the valence-band top, the study from r²SCAN+rVV10's energies, in the same gap, has no level in the gap.", "At a charge of 0, it has 4 P at 2.75 to 2.81 Å, where In had 4 P at 2.55 Å, and lies 0.3 Å off the site. At a charge of +1, with one unpaired electron and 77% of the atoms' spin on three P and one La, it has 4 P at 2.77 to 2.88 Å, where In had 4 P at 2.55 Å, and lies 0.7 Å off the site.", "The defect's own relaxation in HSE06 gained 0.02 eV at +2, 0.03 eV at +1, 0.03 eV at 0, 0.08 eV at −1, 0.02 eV at −2, 0.03 eV at −3 and 0.03 eV at −4. At a charge of +1 a carrier has a wide orbital, which in so small a cell gains up to 0.10 eV too much by exchange with itself, so it may be bound that much less.", "No functional gave this defect settled charges or levels, so there are none to compare.", "Across a series of dopants on In's site in this crystal, r²SCAN+rVV10, HSE06 and DD-RSH-CAM mostly agree on the trend of the levels that all three give as values. Among 12 dopants, 31 pairs of those levels have the same charges and lie at least 5% of the gap apart in some functional, and all three put 28 of these pairs in the same order. That leaves out any level that one of them doesn't settle, on which they may agree less. On whether a dopant can turn positive, negative, both or neither anywhere in the gap, they agree for 19 of the 21 whose stable charges all three give.", "The remaining notes are on the crystal's structure and ground state.", "At its size, the gap in r²SCAN+rVV10 is typically 20 to 40% too narrow, by our tests, and can be under half the real one."]}, "run_times": {"this_property": ["Our DFT code, r²SCAN single point, 2 runs (2 atoms): 2 s (6×6×6 k-mesh) and 3 s (9×9×9 k-mesh) on 4 vCPUs (Intel Xeon).", "Our DFT code, r²SCAN single point with band energies, 3 runs (2 atoms): from 4 s (7×7×7 k-mesh, bands at 4 k-points) to 7 s (6×6×6 k-mesh, bands at 45 k-points) on 4 vCPUs, summing to 17 s.", "Our DFT code, HSE06 single point with band energies (2 atoms, 7×7×7 k-mesh, bands at 2 k-points): 11 s on 16 vCPUs (AMD EPYC).", "Our DFT code, r²SCAN DFPT Γ-point phonons, permittivity and Born charges with their ground state (2 atoms, 432 k-points, 2,000-point k-mesh for the density and further k-points of its own for the field's response): 14 s on 4 vCPUs (AMD EPYC).", "pydefect, finite-size charge corrections, 42 runs: 1 to 4 s each on 4 vCPUs (AMD EPYC), summing to 88 s.", "Its runs, timed or not, include those on the perfect crystal, and the semilocal search for the defect's structures."]}}